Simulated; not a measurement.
{"formula": "BaAg2GaSn", "space_group": "Imm2", "property": "surface energy and work function", "of": {"face": "(1 1 2)", "terminations": ["half a plane of Ga, with Ag at 1.54 Å beneath it as cut", "half a plane of Ga, with BaSn at 0.65 Å beneath it as cut"]}, "method": {"name": "r²SCAN on a slab", "program": "dft", "known_error": "In our r²SCAN tests, work functions were 0.2 eV too low on average and up to 0.7 (37 faces of 16 crystals), and five elements' mean surface energies within 21% of measurement; compounds' are untested."}, "notes": ["The surface stress is rough: in our test on one face of a metal, it went from 0.8 to 1.9 N/m with the mesh and the thickness.", "The cut leaves half of one plane on each side, and a face that ends in a whole plane can have very different values.", "The slab's two sides differ, so its energy and stress are their means, and any pair of numbers is in the order of the terminations.", "The slab is bare and stoichiometric. A learned potential (PET-OMat) chose its cut and starting positions, from which r²SCAN relaxed it, with its middle held. A reconstruction may have been missed, and no other thickness was tried.", "The values leave out spin–orbit coupling."], "caution": "Some of these results are doubtful; see the notes after them.", "values": {"mean_surface_energy_J_per_m2": 0.73, "work_function_eV": [3.69, 3.31], "mean_tensile_surface_stress_averaged_over_directions_N_per_m": 0.4, "outer_atoms_move_out_from_slab_middle_A": [{"Ga": -0.4}, {"Ga": -0.19}]}, "structure": {"cell": {"a": 4.615, "b": 4.773, "c": 11.417}, "sites": [["Ba", "2a", 0, 0, 0], ["Ag", "2a", 0, 0, 0.3845], ["Ag", "2b", 0, 0.5, 0.7279], ["Ga", "2a", 0, 0, 0.6155], ["Sn", "2b", 0, 0.5, 0.2532]], "relaxed_in": "r²SCAN", "starting_structure": "a calculated one from the Alexandria database", "slab": {"atoms": 60, "thickness_A": 17.2, "surface_cell": {"a": 6.64, "b": 13.21, "gamma": 91.0}}}, "ground_state": {"method": "r²SCAN", "program": "dft", "energy_above_hull_meV_per_atom": 34, "magnetic_order": "none"}, "notes_on_the_results": {"notes": ["Relaxing moves Ga atoms by up to 1.1 Å, so the values are of a face that has rearranged, and may no longer end as it was cut.", "The cut breaks 9.1 Ba–Ag (3.48 to 3.92 Å), 6.8 Ag–Sn (2.82 to 3.33 Å), 6.8 Ba–Ga (3.57 Å), 4.6 Ba–Sn (3.64 to 3.75 Å), 3.4 Ag–Ga (2.64 to 2.71 Å), 2.3 Ag–Ag (2.92 Å) and 2.3 Ga–Sn (2.79 Å) bonds per nm², for the two new faces together.", "Another cut of this face gives 0.63 J/m², as the mean of its two sides."]}, "run_times": {"this_property": ["The learned potential PET-OMat, first guess at the structure, which DFT may not use (5 atoms): 6 s on 4 vCPUs (AMD EPYC).", "The learned potential PET-OMat, screening and relaxations of candidate slabs, 3 runs (at most 112 atoms): from 48 s (1 face) to 2.7 min (12 faces) on 16 vCPUs (AMD EPYC), summing to 4.4 min.", "r²SCAN relaxation in a fixed cell, 6 runs (cell with vacuum): from 17 s (15 atoms, 64 k-points, 4 steps) to 3.6 min (40 atoms, 24 k-points, 6 steps) on 16 vCPUs, summing to 12 min.", "r²SCAN single point, 10 runs: from 18 s (5 atoms, 2,160 k-points) to 11 min (60 atoms, 45 k-points, cell with vacuum) on 16 vCPUs, summing to 20 min.", "r²SCAN single point, 2 runs (5 atoms): 82 s (12×12×12 k-mesh) and 5.3 min (1,863 k-points) on 4 vCPUs (Intel Xeon).", "Together these used 10 vCPU-hours.", "These runs were for 6 cuts of its faces together."]}}